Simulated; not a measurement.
{"material": "amorphous W₅₄P₂₂Ti₁₈Ta₆", "family": "amorphous metals", "design": {"base": "W", "second": "Ta", "second_percent": 6, "third": "Ti", "third_percent": 18, "fourth": "P", "fourth_percent": 22}, "nominal_atomic_percent": {"P": 22.0, "Ta": 6.0, "Ti": 18.0, "W": 54.0}, "method": "One cell of this glass, which learned potentials quenched from the melt and DFT then relaxed. One cell's values scatter about the glass's. So fast a quench leaves more disorder than a real glass has, and the composition may really crystallise or unmix. VASP then calculated the cells in r²SCAN at one k-point, without spin. A cell counts as relaxed if no force is over 0.15 eV/Å. For the moduli, our DFT code relaxed the atoms of this cell further, to a tolerance of 0.01 eV/Å, in r²SCAN at one k-point, at VASP's volume and with spin treated as in VASP. No atom moved by more than 0.04 Å. Our DFT code then relaxed the atoms again under each of six strains, at ±1%. A cell gives no moduli if an atom then moves by over 0.15 Å. One k-point is coarse for a metal, so a finer mesh could move the moduli either way. The moduli are Voigt's averages, an upper bound. Neighbours are counted within the mean of their solid-angle shells (but within 0.4 Å of the sum of their covalent radii for a pair of B or P with B, Si, P or Ge), and their means are over the atoms. The mean bond length averages each kind of bond's median. The formation energy is from the elements' crystals and molecules, whose runs had their own cutoff and k-meshes, with no correction.", "check_against_measurements": {"summary": "Against measurements on amorphous metals, this method's mean error, and its root-mean-square error in a change, were: density 3% high and 9% (31 cases); Young's modulus 9% low and 17% (58 cases, and 2 with no value). Over amorphous materials of all sorts, they were 1% high and 2% for 50 bond lengths, and 1% high and 13% for 53 coordination numbers. No formation energy or thermal conductivity was compared. Magnetisations were compared almost only for alloys rich in Fe, Co and Ni. The spins start parallel, so a dilute alloy can keep a moment here and really be no ferromagnet, as Co₄₅Y₅₅ did, with 0.12 T. Moduli for which DFT relaxed the atoms under strain, as here, weren't compared with measurements. In those that were, a learned potential proposed how the atoms shift, which relaxes them less fully, and so gives stiffer values. So this record's method is probably further below measured moduli, on average, than that comparison shows.", "properties": {"density": {"bar": "missed, with an error in a change of 9%, against a bar of 5.5% and 80% for predicting no change", "least_change_taken_as_resolved": "10%"}, "Young's modulus": {"bar": "unchecked", "least_change_taken_as_resolved": "22%"}}}, "atoms_in_the_cell": {"P": 22, "Ta": 6, "Ti": 18, "W": 54}, "density_g_per_cm3": 13.444, "youngs_modulus_gpa": 190.313, "mean_coordination": 12.1, "mean_bond_length_angstrom": 2.819, "formation_energy_ev_per_atom": -0.124, "bulk_modulus_gpa": 224.456, "shear_modulus_gpa": 70.036, "failures": [], "structure_from_the_learned_potential": {"cubic_cell_side_angstrom": 11.583, "positions_angstrom": {"P": [[0.664, 7.102, 4.545], [3.805, 2.924, 9.086], [0.175, 5.73, 8.089], [8.233, 8.279, 11.158], [7.459, 0.563, 7.393], [7.508, 3.487, 8.189], [10.034, 4.588, 5.846], [5.331, 10.951, 5.68], [8.743, 2.702, 1.414], [2.292, 6.887, 1.893], [2.342, 3.134, 4.612], [0.943, 2.614, 0.353], [4.587, 1.854, 2.293], [8.087, 7.088, 7.204], [6.445, 8.577, 2.599], [3.425, 5.851, 6.873], [6.992, 5.142, 11.499], [5.6, 2.916, 5.773], [9.533, 9.334, 5.627], [0.088, 10.501, 10.739], [11.497, 8.834, 8.16], [11.573, 0.984, 6.408]], "Ta": [[4.687, 4.844, 10.61], [9.127, 1.634, 9.008], [9.206, 10.397, 10.108], [10.65, 1.253, 11.299], [6.751, 8.581, 9.147], [3.99, 1.314, 4.617]], "Ti": [[7.096, 1.097, 5.091], [2.227, 8.055, 6.721], [1.56, 4.931, 3.2], [1.201, 0.289, 4.308], [0.632, 7.125, 10.122], [8.623, 3.607, 10.739], [3.558, 2.467, 0.074], [2.42, 2.464, 6.975], [2.096, 9.562, 9.268], [4.107, 8.565, 2.081], [6.878, 10.028, 0.621], [6.026, 7.246, 0.338], [7.894, 10.065, 3.855], [8.054, 7.417, 4.753], [7.416, 4.654, 5.836], [9.689, 11.04, 7.353], [4.36, 9.618, 10.765], [11.291, 4.363, 10.357]], "W": [[10.569, 8.68, 0.26], [1.934, 2.156, 2.442], [4.213, 4.647, 4.912], [9.457, 4.92, 8.249], [1.959, 4.776, 0.335], [6.237, 3.437, 3.425], [7.342, 9.664, 6.675], [6.433, 11.258, 9.393], [6.993, 5.818, 9.105], [5.951, 6.28, 3.427], [5.446, 10.924, 3.11], [11.523, 3.258, 7.653], [8.133, 5.093, 2.116], [6.23, 3.028, 0.821], [9.526, 7.766, 9.08], [3.212, 7.075, 11.219], [2.032, 0.201, 11.356], [3.605, 0.472, 9.371], [3.217, 7.016, 4.285], [10.888, 3.946, 1.662], [2.337, 5.042, 8.951], [9.917, 0.173, 4.624], [4.172, 5.181, 1.891], [5.68, 6.888, 6.564], [4.336, 7.153, 8.9], [11.458, 6.502, 1.355], [0.423, 0.294, 8.738], [9.393, 6.126, 11.189], [7.917, 0.903, 11.435], [1.517, 2.506, 9.647], [10.607, 1.458, 2.571], [5.184, 0.391, 0.332], [3.049, 11.249, 2.13], [1.723, 9.052, 0.466], [1.288, 5.124, 5.948], [10.495, 8.75, 3.497], [0.334, 9.936, 6.058], [9.18, 2.274, 6.461], [5.169, 4.29, 7.724], [2.613, 11.261, 6.878], [5.022, 1.161, 7.315], [0.309, 10.981, 1.771], [10.335, 5.713, 3.74], [5.449, 8.689, 4.811], [6.04, 2.31, 9.801], [8.932, 3.08, 3.97], [9.355, 10.658, 1.593], [10.612, 7.095, 6.364], [1.496, 8.959, 3.155], [3.197, 10.006, 4.72], [7.528, 0.891, 2.489], [8.611, 7.723, 2.023], [11.522, 2.92, 4.706], [4.544, 9.676, 7.751]]}}, "structure_relaxed_by_dft": {"cubic_cell_side_angstrom": 11.575, "positions_angstrom": {"P": [[0.659, 7.159, 4.587], [3.818, 2.87, 9.052], [0.271, 5.609, 8.029], [8.161, 8.197, 11.121], [7.467, 0.586, 7.441], [7.537, 3.545, 8.216], [9.984, 4.567, 5.853], [5.447, 10.879, 5.637], [8.757, 2.69, 1.408], [2.267, 6.893, 1.888], [2.368, 3.117, 4.624], [0.944, 2.565, 0.36], [4.595, 1.859, 2.29], [8.106, 7.105, 7.223], [6.461, 8.553, 2.623], [3.477, 5.845, 6.87], [7.019, 5.186, 11.51], [5.614, 2.906, 5.77], [9.534, 9.335, 5.625], [0.025, 10.546, 10.721], [11.488, 8.82, 8.106], [0.047, 0.935, 6.393]], "Ta": [[4.71, 4.821, 10.589], [9.208, 1.694, 8.973], [9.099, 10.411, 10.092], [10.532, 1.315, 11.353], [6.649, 8.592, 9.17], [4.039, 1.299, 4.603]], "Ti": [[7.146, 1.043, 5.121], [2.225, 8.032, 6.763], [1.553, 4.953, 3.22], [1.251, 0.354, 4.321], [0.514, 7.122, 10.007], [8.607, 3.588, 10.731], [3.557, 2.465, 0.119], [2.405, 2.429, 6.971], [2.073, 9.56, 9.283], [4.1, 8.573, 2.041], [6.836, 9.972, 0.605], [5.913, 7.194, 0.413], [7.85, 10.063, 3.915], [8.045, 7.396, 4.738], [7.413, 4.616, 5.85], [9.688, 11.025, 7.356], [4.301, 9.568, 10.799], [11.236, 4.337, 10.375]], "W": [[10.504, 8.694, 0.21], [1.957, 2.208, 2.447], [4.216, 4.653, 4.911], [9.501, 4.982, 8.267], [1.941, 4.737, 0.335], [6.238, 3.439, 3.433], [7.359, 9.595, 6.76], [6.397, 11.252, 9.396], [7.0, 5.828, 9.112], [5.971, 6.224, 3.375], [5.439, 10.897, 3.066], [11.526, 3.205, 7.629], [8.175, 5.108, 2.087], [6.22, 3.064, 0.814], [9.474, 7.893, 9.06], [3.103, 7.023, 11.187], [2.002, 0.196, 11.367], [3.585, 0.462, 9.407], [3.231, 7.043, 4.258], [10.894, 3.986, 1.691], [2.392, 4.954, 8.952], [9.953, 0.182, 4.579], [4.109, 5.186, 1.877], [5.732, 6.921, 6.625], [4.304, 7.132, 8.905], [11.455, 6.496, 1.28], [0.447, 0.274, 8.689], [9.411, 6.106, 11.183], [7.856, 0.884, 11.461], [1.505, 2.488, 9.652], [10.652, 1.497, 2.565], [5.176, 0.392, 0.297], [3.032, 11.221, 2.156], [1.632, 9.04, 0.483], [1.363, 5.181, 5.924], [10.511, 8.821, 3.481], [0.343, 9.9, 5.992], [9.146, 2.27, 6.426], [5.206, 4.275, 7.73], [2.6, 11.268, 6.885], [4.972, 1.144, 7.283], [0.292, 10.955, 1.801], [10.39, 5.702, 3.766], [5.383, 8.617, 4.782], [6.037, 2.279, 9.802], [8.956, 3.059, 3.919], [9.327, 10.685, 1.627], [10.577, 7.052, 6.417], [1.519, 9.001, 3.196], [3.209, 10.047, 4.724], [7.484, 0.899, 2.482], [8.628, 7.734, 2.009], [11.534, 2.923, 4.796], [4.517, 9.708, 7.773]]}}, "run_times": ["tight r²SCAN relaxation in our DFT code, 6 runs (100 atoms): 25 to 108 s each on 16 vCPUs (AMD EPYC, Intel Xeon).", "r²SCAN relaxations in our DFT code at a strain of each sign, 24 runs (100 atoms): 48 to 218 s each on 16 vCPUs (AMD EPYC, Intel Xeon)."]}